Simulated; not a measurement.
{"formula": "NiPt", "space_group": "P4/mmm", "property": "dilute substitutional solute", "of": {"solute": "Au"}, "method": {"name": "r²SCAN supercell, relaxed in a fixed cell and corrected for its strain", "program": "dft", "known_error": "In pure non-magnetic metals, plain r²SCAN missed 22 measured heats of solution by 0.13 eV on average and up to 0.5, 32 changes of volume by 0.6 Å³ and up to 3.8, with transition metals' the worst, and 18 bindings with a vacancy by 0.07 eV and up to 0.2, and all three heats at saturation were 0.3 to 0.7 eV too high; no compound was checked; no magnet was checked in this functional."}, "notes": ["One atom of Au took the place of one of Pt or Ni in a ferromagnetic supercell of 64 atoms that repeats every 10.5 Å, and the atoms were relaxed in the fixed cell. Each of two unlike sites was calculated.", "No site between the atoms was calculated. Each relaxation kept its starting symmetry, so a lower form with less would have been missed. Zero-point motion and the entropy of vibrations are left out.", "The values leave out spin–orbit coupling.", "The remaining notes are on the crystal's structure and ground state.", "r²SCAN can give a metal moments that are too large, or that the real one lacks, and can choose the wrong order."], "caution": "The crystal's structure or ground state is in some doubt; see the notes after the results.", "structure": {"cell": {"a": 2.71, "c": 3.572}, "sites": [["Ni", "1a", 0, 0, 0], ["Pt", "1d", 0.5, 0.5, 0.5]], "relaxed_in": "r²SCAN", "starting_structure": "a calculated one from the Materials Project"}, "values": {"replaces": "Pt", "heat_of_solution_from_its_element_eV": 0.36, "chemical_potential_of_the_replaced_atom_for_that_heat_from_its_element_eV": -0.22, "heat_of_solution_at_saturation_eV": 0.36, "change_of_volume_Å3_per_solute_atom": 2.4}, "ground_state": {"method": "r²SCAN", "program": "dft", "energy_above_hull_meV_per_atom": 0, "magnetic_order": "ferromagnetic"}, "notes_on_the_results": {"notes": ["Its heat of solution on Pt is 0.36 eV, counted from fcc Au (space group Fm-3m). That is for the growth of the host that favours the solute most, with a chemical potential, counted from the element at 0 K, of −0.22 eV for Pt, in equilibrium with solid Ni₃Pt from the Materials Project. It would be 0.59 eV on Ni, in the growth that favours each. So those differences aren't site preferences. In a growth in which the host is poorest in Pt, the Au prefers the site of Pt to that of Ni by 0.35 eV. In a growth in which the host is poorest in Ni, the Au prefers the site of Pt to that of Ni by 0.12 eV. None of the compounds of Au that were calculated would form first in that growth, so the heat at saturation is the same. The higher that is, the less dissolves.", "Relaxing moves the nearest atoms: 8 Ni by 0.03 Å outwards on average; 4 Pt by 0.04 Å outwards on average. By the cell's stress and the host's bulk modulus, each atom of Au would swell the crystal by 2.4 Å³, or 18% of a mean atom's volume. The Au has next to no moment. It changes the crystal's net moment by −0.40 μB.", "The remaining notes are on the crystal's structure and ground state.", "Learned potentials relaxed some other structures of this formula and put them higher, and DFT didn't calculate them, so one may still be lower."]}, "run_times": {"this_property": ["Choice of a supercell: 3 s on 16 vCPUs (Intel Xeon).", "r²SCAN single point, 3 runs (2 atoms, 6,144 k-points, spin-polarised): 10 to 19 s each on 4 vCPUs (AMD EPYC), summing to 46 s.", "r²SCAN single point, 3 runs (64 atoms, 192 k-points, spin-polarised): 4.7 to 7.3 min each on 16 vCPUs (AMD EPYC), summing to 18 min.", "r²SCAN relaxation in a fixed cell, 4 runs (64 atoms, 3×3×3 k-mesh, spin-polarised): from 2.0 min (5 steps) to 3.9 min (8 steps) on 16 vCPUs (AMD EPYC), summing to 11 min.", "Together these used 7.6 vCPU-hours.", "Its runs, timed or not, include those on the perfect crystal, but not any shared ones behind its elements' energies and its competing phases."]}}